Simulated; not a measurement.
{"formula": "Cr4O2SeS", "space_group": "Pm", "property": "altermagnetism and spin splitting", "method": {"name": "r²SCAN", "program": "dft", "known_error": "Its classing of a given order agreed with a second analysis for all 137 antiferromagnets in our tests, so it is as sure as the calculated order and structure."}, "notes": ["These values belong to the calculated collinear order, which may well not be the real one, and another order would have others.", "The remaining notes are on the crystal's structure and ground state.", "r²SCAN can choose the wrong magnetic order, or give one to a crystal that really has none.", "r²SCAN puts the magnetic metals Cr, Fe and Co too low in energy beside many of their compounds, so this crystal's energy above the hull may be too high."], "caution": "The crystal's structure or ground state is in some doubt; see the notes after the results.", "values": {"is_altermagnet": false, "largest_spin_moment_within_a_sphere_μB": 3.06}, "structure": {"cell": {"a": 3.296, "b": 6.18, "c": 5.973, "beta": 104.03}, "sites": [["Cr", "1a", 0, 0, 0], ["Cr", "1b", 0.3632, 0.5, 0.8458], ["Cr", "2c", 0.6787, 0.2546, 0.4116], ["O", "1a", 0.5979, 0, 0.2042], ["O", "1b", 0.7625, 0.5, 0.6315], ["Se", "1a", 0.3524, 0, 0.6696], ["S", "1b", 0.9935, 0.5, 0.16]], "relaxed_in": "r²SCAN", "starting_structure": "a calculated one from the Open Quantum Materials Database"}, "ground_state": {"method": "r²SCAN", "program": "dft", "energy_above_hull_meV_per_atom": 161, "magnetic_order": "antiferromagnetic"}, "notes_on_the_results": {"notes": ["In the calculated order, spins are parallel out to 3.15 Å, and opposed in all of the Cr1–Cr1 pairs at 3.30 Å and in all of the Cr2–Cr2 pairs at 3.30 Å. An element's sites are numbered as they come in the structure. The real crystal's pattern can be another.", "It isn't an altermagnet, since a translation takes one spin's atoms to the other's, which makes the two spins' bands the same at every k-point. None of the orders that were searched is one.", "The remaining notes are on the crystal's structure and ground state.", "The crystal's relaxation began in space group Amm2 with 8 atoms in the primitive cell, and didn't keep that symmetry.", "Without a U, the gap in r²SCAN of a compound with moments on an open d shell can be several times too narrow."]}}